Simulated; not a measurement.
{"formula": "Zn3Co2Al4O12", "space_group": "C2/m", "property": "orbital make-up of the electronic states", "method": {"name": "r²SCAN+U (U = 2.3 eV on Co), with Löwdin's projections of the states", "program": "our DFT code", "known_error": "In our tests on eleven compounds of Cr to Ni, VASP's U, which acts on other orbitals than our DFT code's, gave the d states 1 to 9 points more of the valence edge, in one made the lowest empty state another band's, and moved the d states' centre up by up to 0.4 eV and the anion's p down by up to 0.6 in the five where those were compared, while another choice of orbitals often changes a share by 10 to 60% of itself."}, "notes": ["Our DFT code projects the states on free atoms' orbitals, made orthogonal by Löwdin's method, and our own script averages over energy, so counts and shares are approximate.", "A shell's centre is the mean energy of the middle 80% of its filled states, over all its element's atoms, and its marks are the means around their 10% and 90% points. Its count includes its share of the bonds, so a formally empty shell has one too.", "What a shell has below the lowest energy that is counted, as in the 2s bands of N, O and F, is left out, so its count can be short.", "In our tests against measurement (in arXiv:1505.05245 and arXiv:2007.11150), r²SCAN put the d states of Zn and Cd 1.6 to 3.2 eV too high.", "Energies are from the valence-band top, and states are counted down to −12 eV, or −17 for Zn 3d. A shell may have gaps between its marks, so its centre is a mean and needn't be a level. Weight in a distant band can pull a mark far out, and the centre too.", "The U lowers the filled states of the shell that it acts on and raises the empty ones, so these figures depend on its size.", "The shares of the highest filled and the lowest empty state are means over any states that are degenerate with them. Those within 0.3 eV can differ, since a flatter band nearby can outweigh that state.", "The rest of the states lies in shells that aren't named, such as most elements' outer s, or in no orbital, as between the atoms. Most metals' empty p shells aren't projected on, so their neighbours' counts and shares take in part of that weight.", "The remaining notes are on the crystal's structure and ground state.", "In a compound of low-spin Fe, Co or Ni without moments, the gap in r²SCAN+U can be too wide as well as too narrow."], "values": {"filled_shells": {"Zn 3d": {"electrons_per_atom": 9.9, "centre_eV": -4.02, "lower_mark_eV": -5.4, "upper_mark_eV": -1.7}, "Co 3d": {"electrons_per_atom": 7.2, "centre_eV": -1.54, "lower_mark_eV": -4.6, "upper_mark_eV": -0.2}, "Al 3p": {"electrons_per_atom": 0.6, "centre_eV": -4.11, "lower_mark_eV": -5.9, "upper_mark_eV": -1.6}, "O 2p": {"electrons_per_atom": 5.2, "centre_eV": -3.0, "lower_mark_eV": -5.8, "upper_mark_eV": -0.6}}, "shares_within_0.3_eV_of_the_valence_band_top_percent": {"O 2p": 50, "Co 3d": 40, "Zn 3d": 7, "Al 3p": 1, "the rest": 2}, "shares_within_0.3_eV_of_the_conduction_band_bottom_percent": {"Co 3d": 69, "O 2p": 19, "Al 3p": 3, "the rest": 10}, "shares_of_the_highest_filled_state_percent": {"O 2p": 59, "Co 3d": 30, "Zn 3d": 9, "the rest": 2}, "shares_of_the_lowest_empty_state_percent": {"Co 3d": 70, "O 2p": 14, "Al 3p": 4, "the rest": 12}}, "structure": {"cell": {"a": 18.954, "b": 5.699, "c": 8.071, "beta": 115.07}, "sites": [["Zn", "4i", 0.0837, 0, 0.7114], ["Zn", "4i", 0.2489, 0, 0.622], ["Zn", "4i", 0.4174, 0, 0.0456], ["Co", "2a", 0, 0, 0], ["Co", "2d", 0, 0.5, 0.5], ["Co", "4i", 0.3331, 0, 0.3334], ["Al", "4e", 0.25, 0.25, 0], ["Al", "4i", 0.1666, 0, 0.1664], ["Al", "8j", 0.0834, 0.2503, 0.3333], ["O", "4i", 0.0101, 0, 0.2481], ["O", "4i", 0.157, 0, 0.3928], ["O", "4i", 0.176, 0, 0.9399], ["O", "4i", 0.3233, 0, 0.0854], ["O", "4i", 0.343, 0, 0.5812], ["O", "4i", 0.4899, 0, 0.7274], ["O", "8j", 0.0842, 0.2234, 0.0986], ["O", "8j", 0.0834, 0.2762, 0.5679], ["O", "8j", 0.2489, 0.2234, 0.234]], "relaxed_in": "r²SCAN+U (U = 2.3 eV on Co)", "starting_structure": "a guess, made by putting other elements into another crystal's structure, and relaxing or resizing it with learned potentials"}, "ground_state": {"method": "r²SCAN+U", "program": "our DFT code", "energy_above_hull_meV_per_atom": 0, "magnetic_order": "none"}, "run_times": {"this_property": ["Our DFT code, r²SCAN+U single point with density of states (42 atoms, 100 k-points, 800-point k-mesh for the density of states): 5.2 min on 16 vCPUs (Intel Xeon)."]}}